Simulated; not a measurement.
{"step": "cyclo[CCH2CH2CHCCH2CH2CH]* + O* → cyclo[CCH2CH2CHCCHCH2CH]* + OH*", "face": "Ir(111)", "about": "Part of a network of reactions for the thermal atomic layer deposition of Ir on itself. The slab was cut from the crystal at rev-vdW-DF2's lattice (a = 3.859 Å), and is 11.1 Å thick, with its lowest 67% of atoms held. In rev-vdW-DF2's tests of this slab with Cl, CO and an adatom, a finer k-mesh than the energies' moved an energy of adsorption by up to 0.02 eV (1.0%), a wider cell (where the site was the same) by 0.05 eV (2.3%), and more held layers by 0.06 eV (2.9%), where the percentages are of those energies' mean size.", "method": "Plane-wave PAW DFT in our DFT code. rev-vdW-DF2 made the structures and vibrations, from starts that learned potentials proposed, and r²SCAN+rVV10, optB88-vdW and RPBE are single points on those structures. optB88-vdW is close kin to rev-vdW-DF2, so their agreement shows little, and RPBE has no dispersion, so it binds large fragments too weakly. A star marks what is adsorbed. Each fragment is alone in its cell on a clean face, where a film that grows is crowded and rough. Energies are electronic, with no zero-point energy unless they say so. The slab is Ir96, with its lowest 64 atoms held, in a cell of 1.03 nm² by 27.5 Å, with a dipole correction. Its k-mesh is 2×2 shifted for structures and 3×3 shifted for energies, which are extrapolated from a Gaussian smearing of 0.2 eV. Each energy had a search for lower electronic states. rev-vdW-DF2's also tested for a magnet, and the other methods have spin only where it found one. Wavenumbers are with the slab held still, so by the reduced mass the stretch of a bond to one of its atoms is too low, by up to about half where that atom is much the lighter. Reactants and products are each at their lowest found, and apart, from runs that aren't among those timed here. Atoms count as bonded within 1.22 times the sum of their covalent radii plus 0.1 Å, and hollows of different stacking aren't told apart.", "search": "The learned potential PET-MAD began 18 scans and 40 guesses with the bonds half made, and refined the lowest, which it also tried at 24 other places. Another learned potential climbed from 32 copies of the lowest tops. DFT tried 2 of the lowest paths, and a lower one may exist. Moves between sites and conformers are taken to be faster than the step. One calculator jumped between all these structures, which is the likely cause of any warning on its trajectory's energy.", "known_errors": ["Against 15 barriers of small molecules on Ru, Rh, Ir and NiAl, derived from measurements (three are those of functionals that match molecular beams, one of them RPBE), the mean absolute error was 0.41 eV (46% of the mean size) in rev-vdW-DF2, 0.50 (55%) in r²SCAN+rVV10, 0.35 (39%) in optB88-vdW and 0.16 (18%) in RPBE. On average rev-vdW-DF2 put the 7 from the gas 0.56 eV (77%) too low, the 5 splittings on the surface 0.29 eV (31%) too low and the 3 recombinations 0.28 eV (22%) too high. In rev-vdW-DF2, 29 differences between them of over 0.2 eV (0.87 on average) were 58% off, and 86% had the right sign. So rev-vdW-DF2 missed our pass mark (0.2 eV and 25%, with differences under 50% off and 85% right in sign). RPBE met it. Trends between faces are barely tested. No measured case had a halogen, a precursor or a large ligand, or was on Mo or a silicide.", "A random 162 steps were searched again on PET-MAD alone, about three times as hard and from another seed. In rev-vdW-DF2 its top was over 0.1 eV lower (about 14% of a typical barrier) in 24, and that much higher in 11. Only 10 of the lower ones were converged saddles that lead to the products, and those were at most 0.5 eV lower.", "As a test of the program alone, VASP made r²SCAN+rVV10 single points on the same structures for 1099 steps of smaller fragments without spin. Its barriers differed from our DFT code's by a mean 0.004 eV (0.6% of their mean size), and by at most 0.03."], "outcome": "The top is a saddle that was converged on DFT's forces, with a negative curvature along its mode. DFT relaxations from its two sides gave the structures before and after it. Those could stop at 0.05 eV/Å, so either may be a shelf and no true minimum.", "top_above_the_reactants_eV": {"rev-vdW-DF2": 1.19, "r²SCAN+rVV10": 1.29, "optB88-vdW": 1.26, "RPBE": 1.26, "range": "0.10 eV, 8% of their mean size (0.10 eV without RPBE)"}, "reaction_energy_eV": {"rev-vdW-DF2": -0.13, "r²SCAN+rVV10": -0.14, "optB88-vdW": -0.08, "RPBE": -0.1, "range": "0.06 eV, 53% of their mean size (0.06 eV without RPBE)", "signs": "agree"}, "rates": {"about": "By transition-state theory, at kT/h over the highest in free energy of the top and the two sides, with no tunnelling, diffusion or count of equivalent paths. Where two fragments meet, a constant is per site, and is to be multiplied by both coverages. The adsorbate's atoms vibrate harmonically on a rigid slab, with imaginary modes and those under 50 cm⁻¹ raised to that, which understates the entropy of what is loosely bound.", "°C": [200, 300, 400], "forward": {"rev-vdW-DF2_zero_point_change_to_the_top_eV": -0.15, "rev-vdW-DF2_prefactor_over_the_top_at_300_°C_per_s": "8.8e+12", "log10_rate_constant_per_s": {"rev-vdW-DF2": [1.8, 3.8, 5.2], "r²SCAN+rVV10": [0.8, 2.9, 4.5], "optB88-vdW": [1.0, 3.2, 4.7], "RPBE": [1.1, 3.2, 4.7], "range": [1.0, 0.9, 0.7], "range_without_RPBE": [1.0, 0.9, 0.7]}}, "backward": {"rev-vdW-DF2_zero_point_change_to_the_top_eV": -0.15, "rev-vdW-DF2_prefactor_over_the_top_at_300_°C_per_s": "6.4e+12", "log10_rate_constant_per_s": {"rev-vdW-DF2": [0.3, 2.5, 4.1], "r²SCAN+rVV10": [-0.8, 1.6, 3.3], "optB88-vdW": [0.0, 2.3, 3.9], "RPBE": [-0.1, 2.2, 3.8], "range": [1.1, 0.9, 0.8], "range_without_RPBE": [1.1, 0.9, 0.8]}}}, "in_rev-vdW-DF2": {"apart": {"cyclo[CCH2CH2CHCCH2CH2CH]*": "C to 2 Ir (×2); C to 1 Ir (×2)", "O*": "O to 3 Ir", "cyclo[CCH2CH2CHCCHCH2CH]*": "C to 2 Ir (×2); C to 1 Ir (×3)", "OH*": "O to 2 Ir"}, "along_the_path": {"before": {"eV_against_the_top_on_the_structures_mesh": -1.0, "parting_C16–H17_Å": 1.13, "forming_H17–O19_Å": 3.07, "bonded": "C to 2 Ir (×2); C to 1 Ir (×2); O to 3 Ir"}, "top": {"eV_against_the_top_on_the_structures_mesh": 0.0, "parting_C16–H17_Å": 1.45, "forming_H17–O19_Å": 1.46, "bonded": "C to 2 Ir (×2); C to 1 Ir (×3); H to 1 Ir; O to 2 Ir"}, "after": {"eV_against_the_top_on_the_structures_mesh": -1.07, "parting_C16–H17_Å": 2.32, "forming_H17–O19_Å": 0.98, "bonded": "C to 2 Ir (×2); C to 1 Ir (×3); O to 2 Ir"}}, "at_the_top": {"bonds_to_the_slab_Å": {"C1–Ir(s)": [2.04, 2.1], "C2–Ir(s)": [2.22], "C10–Ir(s)": [2.09, 2.1], "C11–Ir(s)": [2.16], "C16–Ir(s)": [2.36], "H17–Ir(s)": [1.87], "O19–Ir(s)": [2.04, 2.06]}, "own_bonds_Å": {"C1–C2": 1.49, "C2–C4": 1.53, "C4–C7": 1.54, "C7–C10": 1.52, "C10–C11": 1.49, "C11–C13": 1.53, "C1–C16": 1.51, "C13–C16": 1.53}, "bader_charge_e": -0.99, "bader_charges_e": {"C1": -0.22, "C2": -0.07, "C4": 0.04, "C7": 0.03, "C10": -0.21, "C11": -0.08, "C13": 0.05, "C16": -0.15, "O19": -0.82}, "work_function_eV": {"clean": 5.75, "with_it": 4.58}, "d_band_centre_of_the_bonded_atoms_when_clean_eV": -2.13, "largest_move_of_a_slab_atom_Å": 0.22, "wavenumbers_cm-1": "1382i 146 187 204 210 242 263 288 302 354 380 408 412 454 481 522 538 613 660 682 769 783 816 848 855 915 928 943 970 984 1001 1058 1071 1094 1123 1138 1150 1173 1192 1232 1247 1258 1302 1308 1382 1384 1405 1423 2700 2856 2867 2892 2909 2928 2932 2962 2968", "structure_Å": "C1 0.00 0.00 1.58; C2 -1.13 -0.79 2.16; H3 -1.90 -0.15 2.63; C4 -0.70 -1.88 3.14; H5 -1.58 -2.43 3.49; H6 -0.30 -1.34 4.03; C7 0.36 -2.90 2.65; H8 0.85 -3.36 3.52; H9 -0.20 -3.74 2.17; C10 1.42 -2.40 1.68; C11 2.60 -1.59 2.09; H12 3.35 -2.18 2.64; C13 2.26 -0.32 2.87; H14 3.18 0.26 3.06; H15 1.87 -0.62 3.87; C16 1.23 0.61 2.21; H17 1.80 1.84 1.70; H18 0.90 1.38 2.94; O19 1.97 3.29 1.61; Ir(s) 0.63 -1.31 0.06; Ir(s) -0.74 1.10 0.03; Ir(s) -2.09 -1.27 0.21; Ir(s) 1.97 -3.64 0.09; Ir(s) 3.40 -1.30 0.11; Ir(s) 2.01 1.04 0.03; Ir(s) 3.35 3.45 0.09; Ir(s) 0.63 3.51 0.08"}}, "run_times": ["a search for a fragment's poses with the learned potential PET-MAD (114 atoms): 779 s on 16 vCPUs (AMD EPYC).", "a search for a step's saddles with the learned potential PET-MAD (115 atoms): 2,301 s on 16 vCPUs (AMD EPYC).", "rev-vdW-DF2 search for a saddle and its ends in our DFT code, with the learned potential PET-MAD choosing the steps (115 atoms): 4,040 s on 16 vCPUs (AMD EPYC).", "rev-vdW-DF2 relaxation of a slab in our DFT code (96 atoms): 58 s on 16 vCPUs (AMD EPYC).", "rev-vdW-DF2 single point on a slab in our DFT code, with a search for lower electronic states, 3 runs (96 to 115 atoms): 30 to 718 s each on 16 vCPUs (AMD EPYC).", "r²SCAN+rVV10 single point on a slab in our DFT code, with a search for lower electronic states, 2 runs (96 to 115 atoms): 206 to 397 s each on 16 vCPUs (AMD EPYC).", "optB88-vdW single point on a slab in our DFT code, with a search for lower electronic states, 2 runs (96 to 115 atoms): 52 to 129 s each on 16 vCPUs (AMD EPYC).", "RPBE single point on a slab in our DFT code, with a search for lower electronic states, 2 runs (96 to 115 atoms): 39 to 131 s each on 16 vCPUs (AMD EPYC).", "searches for saddles and their ends with a learned potential, and not DFT (115 atoms): 18 s on one shared H100.", "rev-vdW-DF2 force constants of an adsorbate by finite differences in our DFT code, 4 runs (115 atoms): 1,033 to 1,181 s each on 16 vCPUs (AMD EPYC)."]}